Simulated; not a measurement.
{"what": "The least recoil energy that knocks MoCl₂ off a surface, as in sputtering and in the ion step of plasma atomic layer etching", "surface": "a monolayer of MoS₂, then modified (S replaced by Cl: 4 in the cell, or 2.9 per nm²)", "kick": "It's given to the group MoCl₂, led by its Mo, with ligands that it shared with its neighbours, along the outward normal. All its atoms get the same velocity, whereas a real collision usually hits one. Of a recoil of the Mo alone, only 58% would be the motion of the group as a whole, so its threshold could be quite different.", "series": "Other records change the material, its ending, the modifier, its coverage, the kicked atoms or the angle.", "method": "Born–Oppenheimer molecular dynamics in plane-wave PAW DFT, with r²SCAN in VASP, a cutoff of 400 eV and no dipole correction. It has Γ alone, Gaussian smearing of 0.08 eV, whose free energy it follows, and the PAW files Cl, Mo and S.", "search": "The kicked atoms are given one common velocity, and the rest start still, at 0 K. Velocity Verlet moves them on VASP's forces, with no thermostat and a time step that keeps each move under about 0.1 Å. As bonds stretch, the electrons are solved again from spin-polarised starts, and a lower state is taken. A trial near the threshold then goes back to about where that state became the lower. The energy that it still gains is added to the outward motion of the kicked atoms and their ligands. A trial ends once the leading atom has turned back, or has come clear, with whatever it carries, by 2.5 Å more than the covalent radii's sum and at least 4 Å, or by 0.8 Å less once it's over the whole slab and pulled by under 0.2 eV/Å. One that does neither in 1.6 ps or 700 steps, or that nears the slab's next image, counts as not leaving. One that is clear counts as leaving if it has energy to spare. That is its kinetic energy along the normal, less the binding that remains and the numerical drift of the total energy, of which a hot molecule, or one with atoms that weren't kicked, is charged only its rise's share. The binding comes from the slab and the fragment calculated apart, each neutral and as it stands. Kicks are tried until one that takes it off and one that doesn't lie within 6%. That assumes that a stronger kick never does less, which can fail where the atom runs into others or can take them with it. Where that seemed likely, a weaker kick was tried too.", "limits": "This is one site and one direction, and counts only the first flight. What leaves is taken to be neutral, and the electrons stay in their lowest state that was found. Their total spin is free to change, which a real flight may be too quick for, and would then cost more. There are no vibrations, which would spread the threshold, and no spin–orbit coupling, which would lower it for a heavy open-shell atom. It isn't the ion energy at which sputtering begins, since an ion passes on only part of its energy, and that has to be turned outwards.", "check_against_measurements": "Three thresholds in r²SCAN were checked against electron-beam damage. A threshold's largest part is the energy to free an atom, which was checked by 24 elements' cohesive energies, without zero-point or spin–orbit terms. In r²SCAN those are a mean of 0.36 eV (6%) off, and the differences between elements 0.51 eV (25%), of which 94% have the right sign. The three thresholds meet the marks that were set beforehand, and those differences miss theirs, of 20%. Neither check has a surface of this sort, so it's unchecked.", "slab": "Mo₁₆Cl₄S₂₈, over 140 Å². The sheet has the bulk crystal's lattice, and hangs free. The modified layer is the lowest, in r²SCAN+rVV10 in our DFT code, of those that learned potentials proposed after 13,168 trial structures. A plasma leaves a layer that is less ordered, and often thicker. Its lattice is r²SCAN+rVV10's, from our DFT code. Its free atoms were relaxed in r²SCAN in VASP, to a largest force of 0.04 eV/Å.", "threshold_in_r²SCAN": {"eV": 12.8, "between_eV": [12.44, 13.12], "found": "as the middle of those two kicks, to within 2.7%", "the_Mo_leaves_just_above_it_as": "MoCl₂", "ratio_to_the_frozen_removal_energy": 1.3}, "the_kicked_atoms": {"about": "In r²SCAN, before the kick. Bonds are judged by distance, up to 1.25 times the covalent radii's sum, but none is counted between a compound's cations, and only one for an H on a non-metal. Bader's charges scatter by about 0.1 e between like atoms.", "kicked_mass_Da": 166.9, "depth_of_the_Mo_under_the_highest_atom_Å": 1.9, "bonds_to_the_rest_Å": {"Mo–S": [2.36, 2.36, 2.4, 2.42], "Cl–Mo": [2.48, 2.49, 2.6, 2.63]}, "bonds_within_the_group_Å": {"Mo–Cl": [2.6, 2.63]}, "in_the_way": "Going straight, a kicked Mo would pass 1.86 Å from S 38. They're 2.41 Å apart at rest, and their covalent radii sum to 2.59. So it probably has to squeeze past, and the threshold may not be a measure of its bonds alone.", "Bader_charges_e": {"the_kicked_Mo": 1.08, "the_whole_group": 0.05, "mean_of_the_atoms_that_hold_it": {"Mo": 1.1, "S": -0.57}}, "the_slab's_gap_on_these_k_points_eV": 0.36, "the_slab's_moment_μB": 2.0}, "frozen_removal_energy": {"about": "The energy to take the kicked atoms far away with every atom frozen, theirs and the slab's, as single points on the r²SCAN structure. The slab and the free atoms are each neutral, and each the lowest that a few starting spins led to. The other methods start from r²SCAN's electronic states, and only rVV10 has long-range dispersion. Nothing relaxes, so it's more than a desorption energy.", "eV": {"r²SCAN": 9.84, "r²SCAN+rVV10": 10.52, "PBEsol": 11.46, "RPBE": 8.2, "HSE06": 9.54}, "the_methods": "agree that it costs energy", "spread_eV": 3.26, "spread_%_of_r²SCAN's": 33.2, "moments_in_r²SCAN_μB": {"free MoCl₂": 4, "the slab that is left": 0.0}}, "trials_in_r²SCAN": [{"kick_eV": 12.44, "outcome": "the Mo turned back", "after_fs": 375, "steps_calculated": 98, "highest_rise_of_the_group's_centre_Å": 4.07, "drift_of_the_total_energy_%_of_the_kick": -0.9}, {"kick_eV": 13.12, "outcome": "MoCl₂ leaves", "after_fs": 344, "steps_calculated": 92, "highest_rise_of_the_group's_centre_Å": 5.45, "kinetic_energy_along_the_normal_eV": 0.63, "binding_that_remains_eV": 0.14, "spare_eV": 0.59, "drift_of_the_total_energy_%_of_the_kick": -1.3}, {"kick_eV": 14.07, "outcome": "MoCl₂ leaves", "after_fs": 246, "steps_calculated": 76, "highest_rise_of_the_group's_centre_Å": 5.15, "kinetic_energy_along_the_normal_eV": 1.77, "binding_that_remains_eV": 0.13, "spare_eV": 1.69, "gained_by_changes_of_spin_state_eV": 0.01, "drift_of_the_total_energy_%_of_the_kick": -0.5}], "the_slowest_flight_that_left": {"about": "In r²SCAN, after the kick of 13.12 eV. The rise, the kinetic energy and the pull are along the normal, for the centre of mass of the kicked atoms with any ligands that hung on them, less any that have broken away. Their moment is that within the PAW spheres, which hold only part of it.", "columns": ["fs", "rise_Å", "kinetic_energy_eV", "the_cell's_potential_energy_eV", "pull_back_eV_per_Å", "moment_μB"], "rows": [[14.8, 0.55, 10.3, 2.48, 7.73, 0.48], [30.71, 1.05, 6.84, 4.31, 5.44, 1.51], [49.44, 1.53, 5.07, 5.51, 2.15, 2.28], [72.46, 2.06, 4.14, 6.16, 1.79, 2.34], [97.45, 2.57, 3.09, 6.42, 2.1, 2.46], [125.57, 3.06, 2.17, 8.37, 1.69, 2.77], [159.54, 3.55, 1.51, 8.52, 0.96, 3.12], [199.58, 4.04, 1.16, 8.09, 0.61, 3.32], [242.05, 4.5, 0.89, 9.03, 0.44, 3.37], [297.26, 5.03, 0.74, 9.27, 0.29, 3.34]], "hardest_pull_eV_per_Å": 7.79, "at_a_rise_of_Å": 0.64, "as_MoCl₂_comes_clear": {"angle_from_the_normal_deg": 21, "kinetic_energy_of_its_sideways_motion_eV": 0.09, "kinetic_energy_of_its_rotation_and_vibration_eV": 0.37, "kinetic_energy_of_the_slab_eV": 3.23, "largest_move_of_an_atom_of_the_slab_Å": 3.57}}, "tests_of_the_method": {"The frozen removal energy in r²SCAN on a shifted 2×2 mesh": {"eV": 9.66, "difference_eV": -0.18, "difference_%": -1.8}}, "structure": {"about": "In Å, with atoms counted from 0.", "cell": [[12.693, 0.0, 0.0], [-6.346, 10.992, 0.0], [0.0, 0.0, 17.4]], "symbols": ["S", "S", "S", "S", "S", "S", "S", "S", "S", "S", "S", "S", "S", "S", "S", "S", "Mo", "Mo", "Mo", "Mo", "Mo", "Mo", "Mo", "Mo", "Mo", "Mo", "Mo", "Mo", "Mo", "Mo", "Mo", "Mo", "S", "S", "S", "S", "S", "S", "S", "S", "S", "Cl", "S", "Cl", "S", "Cl", "S", "Cl"], "positions": [[1.588, 0.946, 2.027], [0.0, 3.713, 2.05], [-1.587, 6.364, 1.995], [-3.173, 9.149, 1.986], [4.759, 0.946, 2.027], [3.174, 3.685, 1.972], [1.588, 6.364, 1.995], [0.0, 9.14, 1.997], [7.934, 0.946, 2.028], [6.346, 3.713, 2.051], [4.759, 6.364, 1.995], [3.173, 9.149, 1.986], [11.105, 0.946, 2.028], [9.519, 3.685, 1.973], [7.934, 6.363, 1.995], [6.346, 9.14, 1.996], [0.0, 1.863, 3.587], [-1.636, 4.536, 3.545], [-3.173, 7.309, 3.54], [-4.758, 10.06, 3.549], [3.174, 1.893, 3.59], [1.637, 4.537, 3.545], [0.0, 7.299, 3.544], [-1.589, 10.06, 3.549], [6.346, 1.862, 3.588], [4.71, 4.536, 3.546], [3.173, 7.31, 3.541], [1.589, 10.06, 3.549], [9.52, 1.893, 3.591], [7.983, 4.537, 3.546], [6.346, 7.299, 3.544], [4.758, 10.06, 3.549], [4.759, 0.888, 5.108], [1.595, 6.392, 5.09], [3.174, 9.139, 5.099], [0.0, 9.132, 5.096], [-1.586, 0.889, 5.108], [7.934, 0.889, 5.108], [-1.594, 6.392, 5.09], [1.587, 0.889, 5.107], [3.173, -1.854, 5.099], [6.346, 3.614, 5.344], [6.347, 9.132, 5.096], [3.174, 3.565, 5.439], [7.941, 6.392, 5.09], [0.001, 3.614, 5.343], [4.752, 6.392, 5.09], [9.52, 3.565, 5.441]], "held_atoms": [], "kicked_atoms": [17, 45, 47], "direction_of_the_kick": [0, 0, 1], "moves_of_over_0.2_Å_by_the_end_of_the_trial_at_13.12_eV": {"S 0": [-0.13, 0.08, 0.56], "S 1": [-0.2, 0.14, 3.26], "S 2": [-0.05, -0.13, 0.54], "S 3": [-0.04, -0.14, 0.41], "S 4": [0.0, -0.07, 0.4], "S 5": [-0.06, -0.11, 0.69], "S 6": [-0.18, -0.22, 0.6], "S 7": [0.04, -0.19, 0.41], "S 8": [0.11, 0.13, 0.42], "S 9": [0.08, -0.13, 0.43], "S 10": [-0.05, -0.1, 0.35], "S 11": [0.01, -0.07, 0.33], "S 12": [0.02, 0.31, 0.54], "S 13": [0.15, 0.16, 3.56], "S 14": [0.08, -0.19, 0.45], "S 15": [-0.05, 0.04, 0.31], "Mo 16": [-0.09, -0.02, 0.76], "Mo 17": [0.19, -0.2, 5.98], "Mo 18": [-0.04, -0.14, 0.52], "Mo 19": [-0.03, -0.04, 0.34], "Mo 20": [0.01, -0.15, 0.49], "Mo 21": [-0.05, -0.02, 0.79], "Mo 22": [-0.08, -0.12, 0.65], "Mo 23": [0.01, -0.08, 0.32], "Mo 24": [0.03, -0.05, 0.39], "Mo 25": [0.1, -0.04, 0.46], "Mo 26": [-0.04, -0.08, 0.37], "Mo 27": [0.03, 0.01, 0.3], "Mo 28": [0.03, 0.09, 0.67], "Mo 29": [0.04, 0.0, 0.67], "Mo 30": [-0.02, -0.02, 0.27], "Mo 31": [-0.05, 0.07, 0.34], "S 32": [0.05, -0.12, 0.38], "S 33": [0.04, 0.06, 0.57], "S 34": [-0.02, 0.0, 0.28], "S 35": [0.06, 0.06, 0.36], "S 36": [-0.13, -0.1, 0.66], "S 37": [0.03, -0.04, 0.44], "S 38": [-0.02, 0.05, 0.66], "S 39": [-0.04, -0.16, 0.55], "S 40": [-0.03, -0.02, 0.35], "Cl 41": [0.0, 0.05, 0.39], "S 42": [-0.08, 0.01, 0.27], "Cl 43": [0.14, 0.02, 0.45], "S 44": [-0.14, 0.08, 0.46], "Cl 45": [0.69, 1.19, 4.96], "S 46": [0.03, 0.02, 0.31], "Cl 47": [-0.49, 1.43, 4.49]}}, "run_times": ["r²SCAN relaxation in VASP (48 atoms): 634 s on 16 vCPUs (AMD EPYC).", "single point in VASP (r²SCAN), 6 runs (45 to 48 atoms): 236 to 477 s each on 16 vCPUs (AMD EPYC, Intel Xeon).", "single points of a free atom or molecule in VASP, in several spin states (r²SCAN), 3 runs (3 atoms): 244 to 349 s each on 16 vCPUs (AMD EPYC).", "a leg of a r²SCAN trajectory in VASP, 8 runs (48 atoms): 872 to 4,892 s each on 16 vCPUs (AMD EPYC, Intel Xeon).", "single points in VASP (r²SCAN, r²SCAN+rVV10, PBEsol, RPBE), 2 runs (45 to 48 atoms): 254 to 299 s each on 16 vCPUs (AMD EPYC).", "single points of a free atom or molecule in VASP, in several spin states (r²SCAN, r²SCAN+rVV10, PBEsol, RPBE) (3 atoms): 425 s on 16 vCPUs (Intel Xeon).", "r²SCAN single point in VASP, with Bader's charges by critic2 (48 atoms): 206 s on 16 vCPUs (AMD EPYC).", "single points in VASP (r²SCAN, HSE06), 2 runs (45 to 48 atoms): 591 to 615 s each on 16 vCPUs (AMD EPYC).", "single points of a free atom or molecule in VASP, in several spin states (r²SCAN, HSE06) (3 atoms): 416 s on 16 vCPUs (AMD EPYC)."]}